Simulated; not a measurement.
{"formula": "CdO", "space_group": "I4/mcm", "property": "orbital make-up of the electronic states", "method": {"name": "r²SCAN, with Löwdin's projections of the states", "program": "our DFT code", "known_error": "In our tests on 61 crystals, our DFT code and VASP agreed within 0.05 eV on a centre and 1 point on a share nine times in ten, but another choice of orbitals often changes a share by 10 to 60% of itself, and typically moves a centre by 0.1 eV, or by 0.3 for an early metal's d and 0.7 for a metal's p."}, "notes": ["Our DFT code projects the states on free atoms' orbitals, made orthogonal by Löwdin's method, and our own script averages over energy, so counts and shares are approximate.", "A shell's centre is the mean energy of the middle 80% of its filled states, over all its element's atoms, and its marks are the means around their 10% and 90% points. Its count includes its share of the bonds, so a formally empty shell has one too.", "What a shell has below the lowest energy that is counted, as in the 2s bands of N, O and F, is left out, so its count can be short.", "In our tests against measurement (in arXiv:1505.05245 and arXiv:2007.11150), r²SCAN put the d states of Zn and Cd 1.6 to 3.2 eV too high.", "Energies are from the valence-band top, and states are counted down to −12 eV, or −17 for Cd 4d. A shell may have gaps between its marks, so its centre is a mean and needn't be a level. Weight in a distant band can pull a mark far out, and the centre too.", "The shares of the highest filled and the lowest empty state are means over any states that are degenerate with them. Those within 0.3 eV can differ, since a flatter band nearby can outweigh that state.", "The remaining notes are on the crystal's structure and ground state.", "The gap of an oxide of Zn, Cd, In or tetravalent Sn in r²SCAN is often half the real one."], "caution": "Some of these results are doubtful; see the notes after them.", "structure": {"cell": {"a": 7.647, "c": 4.698}, "sites": [["Cd", "8h", 0.1504, 0.6504, 0], ["O", "8h", 0.3531, 0.8531, 0]], "relaxed_in": "r²SCAN", "starting_structure": "a calculated one from the Alexandria database"}, "values": {"filled_shells": {"Cd 4d": {"electrons_per_atom": 9.9, "centre_eV": -6.97, "lower_mark_eV": -7.5, "upper_mark_eV": -5.5}, "O 2p": {"electrons_per_atom": 5.3, "centre_eV": -2.3, "lower_mark_eV": -5.8, "upper_mark_eV": -0.8}}, "shares_within_0.3_eV_of_the_valence_band_top_percent": {"O 2p": 85, "Cd 4d": 14, "the rest": 1}, "shares_within_0.3_eV_of_the_conduction_band_bottom_percent": {"O 2p": 10, "Cd 4d": 1, "the rest": 89}, "shares_of_the_highest_filled_state_percent": {"O 2p": 84, "Cd 4d": 15, "the rest": 1}, "shares_of_the_lowest_empty_state_percent": {"the rest": 100}}, "ground_state": {"method": "r²SCAN", "program": "our DFT code", "energy_above_hull_meV_per_atom": 110, "magnetic_order": "none"}, "notes_on_the_results": {"notes": ["The rest of the states lies in shells that aren't named, such as most elements' outer s, or in no orbital, as between the atoms. At the conduction-band bottom it is so large that the named shells are a poor description. Most metals' empty p shells aren't projected on, so their neighbours' counts and shares take in part of that weight.", "The remaining notes are on the crystal's structure and ground state.", "The crystal lies 110 meV per atom above another structure of this formula, a measured one (COD 9006671) in space group Fm-3m."]}, "run_times": {"this_property": ["Our DFT code, r²SCAN single point with density of states (8 atoms, 7×7×7 k-mesh, 14×14×14 k-mesh for the density of states): 10 s on 16 vCPUs (AMD EPYC)."]}}